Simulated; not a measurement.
{"formula": "FrBiMgTe3", "space_group": "P2_1/m", "property": "orbital make-up of the electronic states", "method": {"name": "r²SCAN+rVV10, with Löwdin's projections of the states", "program": "our DFT code", "known_error": "In our tests on 61 crystals, our DFT code and VASP agreed within 0.05 eV on a centre and 1 point on a share nine times in ten, but another choice of orbitals often changes a share by 10 to 60% of itself, and typically moves a centre by 0.1 eV, or by 0.3 for an early metal's d and 0.7 for a metal's p."}, "notes": ["Our DFT code projects the states on free atoms' orbitals, made orthogonal by Löwdin's method, and our own script averages over energy, so counts and shares are approximate.", "A shell's centre is the mean energy of the middle 80% of its filled states, over all its element's atoms, and its marks are the means around their 10% and 90% points. Its count includes its share of the bonds, so a formally empty shell has one too.", "Energies are from the valence-band top, and states are counted down to −17 eV. A shell may have gaps between its marks, so its centre is a mean and needn't be a level. Weight in a distant band can pull a mark far out, and the centre too.", "The shares of the highest filled and the lowest empty state are means over any states that are degenerate with them. Those within 0.3 eV can differ, since a flatter band nearby can outweigh that state.", "The rest of the states lies in shells that aren't named, such as most elements' outer s, or in no orbital, as between the atoms. Most metals' empty p shells aren't projected on, so their neighbours' counts and shares take in part of that weight.", "These states are calculated without spin–orbit coupling, which would split Bi 6p and Te 5p.", "The remaining notes are on the crystal's structure and ground state.", "Nearly all the compounds of Fr from which the hull is built are copies of like elements' compounds, so a missing competing phase is likelier than usual.", "Without spin–orbit coupling, the gap in r²SCAN+rVV10 of a compound of Pb, Bi or Po can be far wider than the real one, as it is in PbTe and Bi₂Te₃.", "With spin–orbit coupling a gap in r²SCAN+rVV10 is usually too narrow, so it needn't be nearer the real one than the gap without."], "values": {"filled_shells": {"Bi 6s": {"electrons_per_atom": 2.0, "centre_eV": -10.2, "lower_mark_eV": -12.2, "upper_mark_eV": -3.9}, "Bi 6p": {"electrons_per_atom": 2.5, "centre_eV": null, "lower_mark_eV": null, "upper_mark_eV": -1.5}, "Te 5s": {"electrons_per_atom": 1.9, "centre_eV": -10.03, "lower_mark_eV": -11.2, "upper_mark_eV": -7.7}, "Te 5p": {"electrons_per_atom": 4.9, "centre_eV": -1.46, "lower_mark_eV": -3.3, "upper_mark_eV": -0.4}}, "shares_within_0.3_eV_of_the_valence_band_top_percent": {"Te 5p": 88, "Bi 6s": 8, "Bi 6p": 1, "the rest": 3}, "shares_within_0.3_eV_of_the_conduction_band_bottom_percent": {"Bi 6p": 57, "Te 5p": 22, "Te 5s": 10, "the rest": 11}, "shares_of_the_highest_filled_state_percent": {"Te 5p": 88, "Bi 6s": 8, "Bi 6p": 1, "the rest": 3}, "shares_of_the_lowest_empty_state_percent": {"Bi 6p": 60, "Te 5p": 15, "Te 5s": 11, "the rest": 13}}, "structure": {"cell": {"a": 10.335, "b": 4.577, "c": 11.024, "beta": 110.5}, "sites": [["Fr", "2e", 0.2169, 0.25, 0.2516], ["Bi", "2e", 0.6701, 0.25, 0.1231], ["Mg", "2e", 0.0851, 0.25, 0.6141], ["Te", "2e", 0.1193, 0.25, 0.8756], ["Te", "2e", 0.5251, 0.25, 0.8386], ["Te", "2e", 0.7998, 0.25, 0.4573]], "relaxed_in": "r²SCAN+rVV10", "starting_structure": "a guess, made by putting other elements into another crystal's structure, with its cell estimated from like compounds, by learned potentials and a fit to DFT's volumes"}, "ground_state": {"method": "r²SCAN+rVV10", "program": "our DFT code", "energy_above_hull_meV_per_atom": 11, "magnetic_order": "none"}, "notes_on_the_results": {"notes": ["Part of Bi 6p lies far down, among the s bands, which pull its lower mark down to −8.4 eV, and can pull its centre too, which comes out at −3.05 eV, so neither is given as a value."]}, "run_times": {"this_property": ["Our DFT code, r²SCAN+rVV10 single point with density of states (12 atoms, 54 k-points, 432-point k-mesh for the density of states): 85 s on 16 vCPUs (Intel Xeon)."]}}